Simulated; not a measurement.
{"formula": "Y3GaO6", "space_group": "Cmc2_1", "property": "vacancy", "of": {"defect": "O vacancy", "site": ["O", "4a", 0, 0.4601, 0.7219], "charge": 0}, "method": {"name": "r²SCAN supercell, relaxed in a fixed cell", "program": "dft", "known_error": "In 25 pure metals the vacancy's energy was 0.3 eV from the measured one on average and up to 1.1 eV off, and O's in twelve oxides 0.8 eV and up to 1.9; no alloy or metallic compound was checked, and of magnetic compounds only two oxides, whose O vacancies were 0.3 and 0.9 eV too high."}, "notes": ["It is in a supercell of 80 atoms that repeats every 10.4 Å.", "In the compound the chemical potential of O is at most its element's, and wherever it is lower, the vacancy costs less by as much.", "Only the neutral defect was calculated, though in a crystal with a gap a charged one may cost less.", "An element's sites are numbered in the order in which the structure lists them.", "The remaining notes are on the crystal's structure and ground state.", "The gap in r²SCAN is typically 20 to 30% too narrow, by our tests."], "values": {"formation_energy_with_its_atom_put_in_its_element_eV": 5.09, "the_same_with_no_atom_moved_eV": 5.73, "element_as": "O₂ molecules", "change_of_net_moment_muB": 0.0}, "structure": {"cell": {"a": 8.845, "b": 11.095, "c": 5.403}, "sites": [["Y", "4a", 0, 0.1023, 0], ["Y", "8b", 0.1933, 0.3946, 0.0467], ["Ga", "4a", 0, 0.3068, 0.5786], ["O", "4a", 0, 0.2849, 0.2421], ["O", "4a", 0, 0.4601, 0.7219], ["O", "8b", 0.1575, 0.2361, 0.7565], ["O", "8b", 0.1604, 0.0167, 0.2742]], "relaxed_in": "r²SCAN", "starting_structure": "a calculated one from the Materials Project"}, "ground_state": {"method": "r²SCAN", "program": "dft", "energy_above_hull_meV_per_atom": 1, "magnetic_order": "none"}, "notes_on_the_results": {"notes": ["Of the sites that DFT relaxed, the cheapest is O2.", "Relaxing moves the nearest atom, Ga, by 0.29 Å inwards.", "The crystal's gap in r²SCAN is 4.43 eV, and the vacancy leaves 2.0 electrons in it, about 1.6 eV above the valence band.", "A learned potential (PET-OMat) gave DFT its first guesses, and found no other low minimum by pushing the atoms around this vacancy. Also relaxed: O1, 0.03 eV higher (its largest move is Ga's 0.17 Å and its highest filled level lies about 1.3 eV above the valence band); O3, 0.04 eV higher (its largest move is Ga's 0.38 Å and its highest filled level lies about 1.6 eV above the valence band); O4, 1.93 eV higher (its largest move is O's 0.07 Å and its highest filled level lies about 3.4 eV above the valence band)."]}, "run_times": {"this_property": ["The learned potential PET-OMat, relaxations of a supercell with a vacancy (79 atoms, 4 defect positions): 53 s on 16 vCPUs (AMD EPYC).", "r²SCAN relaxation in a fixed cell, 6 runs (8 k-points): from 87 s (79 atoms, 5 steps) to 2.8 min (79 atoms, 6 steps) on 16 vCPUs, summing to 13 min.", "r²SCAN single point, 17 runs (79 atoms): from 16 s (8 k-points) to 3.0 min (8 k-points, spin-polarised) on 16 vCPUs, summing to 21 min.", "r²SCAN single point, 2 runs (20 atoms): 6 s (32 k-points) and 9 s (64 k-points) on 4 vCPUs (AMD EPYC).", "Together these used 9.3 vCPU-hours.", "Its runs, timed or not, include those on the perfect crystal, but not any shared ones behind its element's energy."]}}